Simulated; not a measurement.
{"formula": "AgAu7In2Sb2", "space_group": "C2/m", "property": "relaxed structure and formation energy", "method": {"name": "r²SCAN", "program": "dft", "known_error": "On alloys and other crystals with few anions or none in our tests, it missed measured formation enthalpies by 0.05 eV per atom and volumes by 1.5% on average. Its competing phases and elements may have used any of our builds. Put on one zero, their energies agreed within 0.13 meV per atom in nine of ten, but about one magnetic run in fifty ended in another state."}, "notes": ["A learned potential took the relaxation's first steps, and DFT finished it. No distortion of lower symmetry was looked for, except any that an order of spins or orbitals brings, so the crystal may be unstable against one.", "The values with spin–orbit coupling rest on a further run, with no atom moved. All the others leave it out.", "The hull is built from a list of measured and predicted phases of these elements, in the same method. Most of those were relaxed by a learned potential and then loosely by DFT, which in a few left the potential's cell as it was.", "In our tests the cohesive energies of 22 transition metals missed by 0.4 eV per atom on average, and a compound carries its elements' errors in proportion.", "The states at the Fermi level are averaged over about 0.1 eV.", "A label such as Au1 counts that element's sites, in the structure's order.", "Our list of phases has no other structure of this formula, so none was compared."], "values": {"formation_energy_eV_per_atom": -0.052, "energy_above_hull_meV_per_atom": 79, "cohesive_energy_eV_per_atom": 3.11, "band_gap_eV": 0.0, "states_at_fermi_level_per_eV_per_atom": 0.34, "unenhanced_sommerfeld_coefficient_mJ_per_K2_per_mol_of_atoms": 0.81, "density_g_per_cm3": 12.5, "volume_Å3_per_atom": 21.69, "magnetic_order": "none", "formation_energy_with_spin_orbit_eV_per_atom": -0.055, "band_gap_with_spin_orbit_eV": 0.0, "states_at_fermi_level_with_spin_orbit_per_eV_per_atom": 0.34, "dimensions_of_bonding": 3, "is_polar": false, "nearest_neighbours_Å": {"Au–In": 2.69, "Au–Sb": 2.78, "Ag–Au": 2.86}, "neighbours": {"Ag": "12 Au (2 at 2.86, 2 at 2.88 and 8 at 2.96 Å) [cuboctahedron]", "Au1": "4 Ag (2 at 2.86 and 2 at 2.88 Å) and 8 Au (4 at 2.95 and 4 at 2.96 Å) [cuboctahedron]", "Au2": "1 In at 2.69 Å, 5 Sb at 2.78 to 2.93 Å and 1 Au at 3.05 Å", "Au3": "2 In at 2.80 and 2.81 Å, 6 Au at 2.86 to 2.96 Å and 2 Ag at 2.96 Å", "In": "5 Au (1 at 2.69, 2 at 2.80 and 2 at 2.81 Å) and 1 Sb at 3.32 Å", "Sb": "5 Au at 2.78 to 2.93 Å and 1 In at 3.32 Å"}, "shortest_distances_of_other_pairs_Å": {"Sb–Sb": 3.35}, "lowest_mixture_of_other_formulas": [{"formula": "Au2InSb", "space_group": "P-6m2", "share_of_atoms": 0.667, "formation_energy_eV_per_atom": -0.167, "structure_is_by_analogy": true}, {"formula": "AgAu3", "space_group": "Pm-3m", "share_of_atoms": 0.333, "formation_energy_eV_per_atom": -0.06, "structure_is_from": "the Materials Project"}], "energy_above_that_mixture_meV_per_atom": 79}, "structure": {"cell": {"a": 5.761, "b": 5.728, "c": 15.79, "beta": 92.46}, "sites": [["Ag", "2a", 0, 0, 0], ["Au", "2b", 0, 0.5, 0], ["Au", "4i", 0.3426, 0, 0.5753], ["Au", "8j", 0.2345, 0.2499, 0.8638], ["In", "4i", 0.471, 0, 0.741], ["Sb", "4i", 0.1479, 0, 0.411]], "relaxed_in": "r²SCAN", "before_relaxation": {"source": "a calculated one from the Alexandria database", "space_group": "C2/m", "cell": {"a": 5.874, "b": 5.748, "c": 16.157, "beta": 95.27}, "sites": [["Ag", "2a", 0, 0, 0], ["Au", "2b", 0, 0.5, 0], ["Au", "4i", 0.3835, 0, 0.5763], ["Au", "8j", 0.2194, 0.2499, 0.8649], ["In", "4i", 0.4403, 0, 0.7432], ["Sb", "4i", 0.1155, 0, 0.418]]}}, "notes_on_the_results": {"notes": ["The formation energy is relative to fcc Ag, fcc Au, tetragonal In and rhombohedral Sb.", "No lower state came from starting with parallel spins."]}, "run_times": {"relaxation_and_ground_state": ["The learned potential PET-MAD, first guess at the structure, which DFT may not use (12 atoms): 12 s on 4 vCPUs (AMD EPYC).", "r²SCAN single point, 2 runs (12 atoms): 33 s (120 k-points, light settings) and 37 s (32 k-points, spin-polarised) on 4 vCPUs (Intel Xeon).", "r²SCAN single point, 3 runs (12 atoms): from 12 s (120 k-points, spin-polarised, light settings) to 30 s (392 k-points) on 16 vCPUs (Intel Xeon), summing to 59 s.", "r²SCAN relaxation, 2 runs (12 atoms): 28 s (192 k-points, 6 steps) and 1.7 min (392 k-points, 8 steps) on 16 vCPUs (Intel Xeon).", "r²SCAN single point with band energies (12 atoms, 192 k-points, bands at 229 k-points): 52 s on 16 vCPUs (Intel Xeon).", "r²SCAN single point with density of states (12 atoms, 98 k-points, 784-point k-mesh for the density of states): 8 s on 16 vCPUs (AMD EPYC).", "r²SCAN+SOC single point with density of states (12 atoms, 98 k-points, 784-point k-mesh for the density of states): 2.0 min on 16 vCPUs (Intel Xeon).", "Together these used 1.7 vCPU-hours."]}}